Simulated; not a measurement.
{"property": "capture of carriers at a defect's level", "host": "diamond", "formula": "C", "space_group": "Fd-3m", "defect": "Mg on a site of C next to an interstitial C", "symbol": "Mg_C–C_i", "level": "(+2/+1)", "series": ["Capture at the levels of Mg_C–C_i in diamond", "Capture at the (+2/+1) level of Mg_C in diamond, alone and with a neighbouring defect", "Capture at the (+2/+1) level of C_i in diamond, alone and with a neighbouring defect"], "method": "Every value is calculated by DFT, and not measured, in our plane-wave PAW DFT code. Each is under its method's name: the screened hybrid HSE06; DD-r²SCAN, which is r²SCAN with a share of 1/ε∞ = 0.173 of unscreened exact exchange; the middle-range hybrid HISS; or plain r²SCAN, whose gap is too narrow. The cell has 216 sites, on r²SCAN's lattice, with a shifted 2×2×2 k-mesh and smooth cutoffs centred on 390 eV (HSE06, DD-r²SCAN, HISS and r²SCAN). Each charge's start came from a search of many sites, shapes and spins in r²SCAN and HSE06, on an earlier build. HSE06 relaxed those starts. To find two states that a downhill path joins, one charge's structure is then given the other charge and relaxed. Each method relaxed both states at those spins, and followed each along the line through the minima, with closed shells kept unpolarised. Lower electronic states were searched for at both minima's structures, and not at the other points. The points take a looser SCF tolerance than the default, which moved a test's energy by under 0.2 meV. Where the carrier leaves its orbital on the defect, the difference of the two curves is extended as a straight line. Levels have Kumagai and Oba's correction (Phys. Rev. B 89, 195205), and count from that method's own band edges. Cross-sections follow Alkauskas, Yan and Van de Walle (Phys. Rev. B 90, 075202), on each method's anharmonic curves. All take HSE06's electron–phonon coupling with the bands within 26 meV of the edge, uncorrected for the cell's charge, and a point charge's Sommerfeld factor at HSE06's harmonic mean mass. That analysis is by our own code. There is no spin–orbit coupling, dispersion term, vibrational entropy or narrowing of the gap by vibrations.", "lab_check": {"result": "This kind missed most of the marks that were set before it was compared with measurements. Only its levels passed. The figures are HSE06's, mostly for Si, Ge and GaN, and no gate oxide or silicon nitride was checked.", "levels": "Passed in HSE06 and DD-r²SCAN, and missed in the other two. 55 of 57 were found, and missed by 0.13 eV on average (10% of the gap), and by up to 0.67. DD-r²SCAN's missed by 0.13, HISS's by 0.18 and r²SCAN's by 0.28. Differences within a host missed by 0.14 eV, which is 90% of their mean size, though those over 0.2 eV had the right sign in 93% of pairs. The only three in oxides (Ga₂O₃ and ZnO) were all about 0.4 eV too shallow (34 to 71% of their depth). HSE06's gaps of GaN and AlN are 8% too narrow, and the other hybrids' 5 to 16% too wide. Oxides' gaps may be further off.", "relaxation_energies": "Missed. 20 were too large by 0.17 eV on average (53% of the measured mean), as an offset and not a factor, and the other hybrids' were larger still. In GaN about 0.07 eV of that comes from how the measured ones are defined. Changes within a host were good to 28%, and those over 0.1 eV had the right sign in 96% of pairs. Ten phonon energies were 37% too low, largely as they leave out the ions beyond the cell.", "light": "Missed. All 16 energies were too low, by 0.45 eV on average (17%; DD-r²SCAN's missed by 12% and HISS's by 11%) and by up to 1.3 in ZnO, though changes over 0.2 eV within a host all had the right sign. Ten widths in GaN were within 11% on average, but their order was unreliable.", "cross_sections": "Missed badly. 30 of 44 got a value. The 16 that release under three times their relaxation energy were off by a median factor of 10, and by up to 10⁵. The other 14 were off by a median factor of about 6,000, and by up to 10¹⁰ or more, nearly all too low, as were all 7 at attractive centres.", "barriers": "Missed. The cross-sections' own had a value for only 11, which missed by 0.02 eV on average, or as much as their size. Of the 16 classical barriers on the curves, 8 were under 0.1 eV, and the rest were 0.12 to 2.3 eV. So a high barrier or a small cross-section here doesn't show that the real capture is slow."}, "known_error": "A random sample, of 69 levels of 25 defects, was repeated in HSE06 in a cell about twice as large, at one k-point. In gaps over 2 eV the levels moved by 0.3% of the gap on average, the relaxation energies by 1.5% of their mean and the barriers by 5% of theirs. In narrower gaps those were 1.3%, 7% and 27%, the last mostly in a few cases. Cross-sections typically moved under twofold, but at worst by over 10⁵ (in Ge). By the later, fuller set of those repeats, about one in nine distances between the minima, and one in seven Huang–Rhys factors, moved by 10% or more. Searching 26 crossings in all coordinates changed their barriers by about 20% of their mean, and lowered 5 by over 0.1 eV. In a small cell, VASP's HSE06 repeated 172 sums of the two relaxation energies to 0.3% of their mean in the wider gaps, and to 0.5% in the narrower. In one more it ended in another electronic state, and was 55% higher. A barrier that rests on an extended curve is rough. Searching 61 defects again, with three times the random moves, found a lower state at 7 of their 183 stable charges (4%).", "definitions": "Q is the mass-weighted distance along the straight line from the higher charge's minimum (x = 0) to the lower's (x = 1). A charge's relaxation energy is its energy at the other's structure above its own minimum. Its phonon energy is from the cell's curvature along Q about that minimum, and its Huang–Rhys factor counts the phonons in its relaxation. A barrier on the curves is the least classical energy at which the two states meet, with the carrier at its band's edge. Tunnelling or a crossing off the line can make a real activation energy far lower, and a repulsive centre's field adds to it. Marcus's is (released − λ)²/4λ, for the mean relaxation energy λ, where the two are within twofold. A capture is inverted if it releases more than the final charge's relaxation energy. Light's energies are vertical ones, between the level and that band's edge. They're given where they lie in the gap and both charges keep the carrier on the defect, and don't show that it glows. A width is at half height, for a Gaussian. It takes one vibration along the line for all those in the cell, and so is narrower than they would give wherever soft and stiff ones both take part. A cross-section is for direct capture by many phonons alone, into one final structure, and is the coefficient over √(3kT/m), with the density-of-states mass. It leaves out capture through excited or hydrogen-like states, other vibrations, Auger capture and light, so a real one can be far larger. The carrier is taken to be in its band, though many oxides trap holes by themselves. A host's atom between the sites, with an empty site beside it, has sometimes just swung aside by about 1 Å, with its bonds whole. A small v is a vacancy.", "notes_with_values_in_HSE06_unless_they_name_another_method": ["Some of these results are doubtful; see the notes after them."], "band_gap_eV": {"HSE06": 5.29, "DD-r²SCAN": 5.59, "HISS": 6.02, "r²SCAN": 4.36}, "level_above_valence_band_eV": {"HSE06": 2.31, "DD-r²SCAN": 2.36, "HISS": 2.67, "r²SCAN": 1.73}, "distance_between_the_minima_u½Å": {"HSE06": 2.1, "DD-r²SCAN": 2.07, "HISS": 2.11, "r²SCAN": 2.05}, "longest_move_of_an_atom_Å": {"HSE06": 0.33, "DD-r²SCAN": 0.33, "HISS": 0.33, "r²SCAN": 0.32}, "states": [{"charge": 2, "net_spin_μB": 0, "structure_in_HSE06": "One Mg lies between the sites, with 10 C at 1.73 to 1.91 Å.", "relaxation_energy_eV": {"HSE06": 1.32, "DD-r²SCAN": 1.31, "HISS": 1.47, "r²SCAN": 1.18}, "phonon_energy_meV": {"HSE06": 69, "DD-r²SCAN": 68, "HISS": 72, "r²SCAN": 66}, "Huang_Rhys_factor": {"HSE06": 19.0, "DD-r²SCAN": 19.0, "HISS": 21.0, "r²SCAN": 18.0}}, {"charge": 1, "net_spin_μB": 1, "structure_in_HSE06": "One Mg lies between the sites, with 10 C at 1.72 to 2.06 Å. Of the host's other atoms, these have drawn apart: C–C from 1.54 to 2.28 Å.", "relaxation_energy_eV": {"HSE06": 1.53, "DD-r²SCAN": 1.58, "HISS": 1.85, "r²SCAN": 1.32}, "phonon_energy_meV": {"HSE06": 61, "DD-r²SCAN": 63, "HISS": 64, "r²SCAN": 61}, "Huang_Rhys_factor": {"HSE06": 25.0, "DD-r²SCAN": 25.0, "HISS": 29.0, "r²SCAN": 21.0}}], "electron_capture": {"reaction": "Mg_C–C_i(+2) + e⁻ → Mg_C–C_i(+1)", "centre": "attractive", "energy_released_eV": {"HSE06": 2.98, "DD-r²SCAN": 3.23, "HISS": 3.35, "r²SCAN": 2.63}, "barrier_on_the_curves_eV": {"HSE06": "not found, as the level stops moving", "DD-r²SCAN": "not found, as the level stops moving", "HISS": "not found, as the level stops moving", "r²SCAN": "not found, as the level stops moving"}, "Marcus's_barrier_eV": {"HSE06": 0.42, "DD-r²SCAN": 0.55, "HISS": 0.43, "r²SCAN": 0.38}, "emitted_light_eV": {"HSE06": 1.45, "DD-r²SCAN": 1.64, "HISS": 1.5, "r²SCAN": 1.31}, "absorbed_light_that_frees_the_carrier_eV": {"HSE06": 4.3, "DD-r²SCAN": 4.54, "HISS": 4.82, "r²SCAN": 3.81}, "no_cross_section": "The curves give none."}, "hole_capture": {"reaction": "Mg_C–C_i(+1) + h⁺ → Mg_C–C_i(+2)", "centre": "repulsive", "energy_released_eV": {"HSE06": 2.31, "DD-r²SCAN": 2.36, "HISS": 2.67, "r²SCAN": 1.73}, "Marcus's_barrier_eV": {"HSE06": 0.14, "DD-r²SCAN": 0.14, "HISS": 0.15, "r²SCAN": 0.05}, "emitted_light_eV": {"HSE06": 0.99, "DD-r²SCAN": 1.05, "HISS": 1.2, "r²SCAN": 0.55}, "its_width_at_0_K_eV": {"HSE06": 0.45, "DD-r²SCAN": 0.45, "HISS": 0.48, "r²SCAN": 0.42}, "absorbed_light_that_frees_the_carrier_eV": {"HSE06": 3.84, "DD-r²SCAN": 3.94, "HISS": 4.52, "r²SCAN": 3.04}, "direct_multiphonon_cross_section_at_300_K_cm²": {"HSE06": "under 1e-24", "DD-r²SCAN": "under 1e-24", "HISS": "under 1e-24", "r²SCAN": 9.5e-22}, "in_HSE06": {"coupling_eV_per_u½Å": 0.0096, "coupling_taken_at": "Mg_C–C_i(+1)", "Sommerfeld_factor_at_300_K": 0.00097}}, "agreement_between_methods": {"the_level_lies": {"in the gap's lower half": "HSE06, DD-r²SCAN, HISS and r²SCAN"}, "the_electron's_capture_is": {"inverted": "HSE06, DD-r²SCAN, HISS and r²SCAN"}, "the_hole's_capture_is": {"inverted": "HSE06, DD-r²SCAN, HISS and r²SCAN"}, "range_of_λ_among_the_hybrids_as_percent_of_its_mean": 16}, "atoms_in_HSE06": {"orbital_that_takes_the_carrier": "By Löwdin's projections at x = 0.5 and one k-point, which can make like atoms differ, it has 34% on C3 (mostly p) and 33% on C9 (mostly p), and 4% on the half of the atoms that is furthest from the defect.", "bonds_and_near_distances_that_change_most_Å_from_+2_to_+1": ["C3–C9 1.682 → 2.276", "C6–Mg1 1.913 → 2.057", "C4–C9 1.682 → 1.564", "C3–C10 1.682 → 1.567", "C3–C5 1.682 → 1.567", "C9–Mg1 1.913 → 1.832"], "columns": "atom | place at x = 0, in Å from the defect's middle | move to x = 1, in Å | moments at x = 0 and 1, in μB", "nearest_atoms": ["Mg1 | 0.00 0.00 0.00 | -0.03 -0.03 0.20 | 0.00 0.04", "C1 | -1.00 1.00 -1.00 | 0.04 -0.06 0.02 | 0.00 0.01", "C2 | 1.00 -1.00 -1.00 | -0.06 0.04 0.02 | 0.00 0.01", "C3 | -1.00 -1.00 1.00 | -0.17 -0.17 -0.22 | 0.00 0.32", "C4 | 1.00 1.00 1.00 | 0.05 0.05 0.04 | 0.00 0.03", "C5 | -1.91 0.00 0.00 | -0.02 -0.07 -0.04 | 0.00 0.02", "C6 | 0.00 0.00 -1.91 | 0.00 0.00 0.06 | 0.00 0.00", "C7 | 1.91 0.00 0.00 | -0.02 0.02 0.01 | 0.00 0.01", "C8 | 0.00 1.91 0.00 | 0.02 -0.02 0.01 | 0.00 0.01", "C9 | 0.00 0.00 1.91 | 0.18 0.18 0.10 | 0.00 0.27", "C10 | 0.00 -1.91 0.00 | -0.07 -0.02 -0.04 | 0.00 0.02"]}, "curves_in_HSE06": {"columns": "x | Q in u½Å | the cell's energy in eV above its own minimum, of Mg_C–C_i(+2) | of Mg_C–C_i(+1). Brackets mark a point that the curve leaves out, as one charge's electrons are changing their state there or before it, and a dash one that wasn't obtained.", "points": ["-0.73 | -1.53 | 2.677 | –", "-0.59 | -1.23 | 1.464 | –", "-0.43 | -0.89 | 0.646 | (1.776)", "-0.28 | -0.59 | 0.240 | (1.574)", "0.00 | 0.00 | 0.000 | (1.527)", "0.25 | 0.52 | 0.124 | 1.117", "0.50 | 1.05 | 0.420 | 0.519", "0.75 | 1.57 | 0.827 | 0.128", "1.00 | 2.10 | 1.323 | 0.000", "1.26 | 2.64 | 1.931 | 0.130", "1.56 | 3.28 | 2.772 | 0.590", "1.87 | 3.93 | 3.829 | 1.396", "2.20 | 4.62 | 5.195 | 2.602"]}, "host_crystal": {"primitive_cell_Å": ["0.0000 1.7799 -1.7799", "-1.7799 -1.7799 0.0000", "0.0000 1.7799 1.7799"], "supercell_matrix": [[-3, 0, 3], [-3, 0, -3], [-3, -6, -3]], "nearest_image_Å": 10.7, "means_over_directions_in_r²SCAN": {"optical_permittivity": 5.78, "static_permittivity": 5.78}, "masses_of_one_band_and_valley_in_HSE06": {"electron": {"density_of_states": 0.48, "harmonic_mean": 0.37}, "hole": {"density_of_states": 0.61, "harmonic_mean": 0.33}}}, "notes_on_the_results": {"notes_with_values_in_HSE06_unless_they_name_another_method": ["In Mg_C–C_i(+2), Mg has left its site.", "In Mg_C–C_i(+1), Mg has left its site.", "In HSE06, DD-r²SCAN, HISS and r²SCAN the level stops moving along the line before it reaches the conduction band. An excited state, which an extended curve may follow, or other motions could still take it there, so this doesn't show that electrons are captured slowly.", "In HSE06, DD-r²SCAN, HISS and r²SCAN the carrier changes its orbital on the defect between the minima. The curves keep to one orbital, so barriers beyond that change are less sure."]}, "run_times": ["HSE06 relaxation and search for lower electronic states in our DFT code, 3 runs (217 atoms): 24 to 30 s each on one H100.", "HSE06 in our DFT code: both charges' relaxations, the points of both curves, and the searches for lower electronic states (217 atoms): 155 s on one H100.", "HSE06 relaxation of the perfect supercell, and band edges in the primitive cell, in our DFT code (216 atoms): 9 s on one H200.", "HSE06 electron–phonon couplings with the band edges in our DFT code (217 atoms): 68 s on one H100.", "DD-r²SCAN in our DFT code: both charges' relaxations, the points of both curves, and the searches for lower electronic states (217 atoms): 207 s on one H100.", "DD-r²SCAN relaxation of the perfect supercell, and band edges in the primitive cell, in our DFT code (216 atoms): 15 s on one H200.", "HISS in our DFT code: both charges' relaxations, the points of both curves, and the searches for lower electronic states (217 atoms): 200 s on one H100.", "HISS relaxation of the perfect supercell, and band edges in the primitive cell, in our DFT code (216 atoms): 27 s on one H200.", "r²SCAN in our DFT code: both charges' relaxations, the points of both curves, and the searches for lower electronic states (217 atoms): 950 s on 32 vCPUs (AMD EPYC 9755).", "r²SCAN relaxation of the perfect supercell, and band edges in the primitive cell, in our DFT code (216 atoms): 27 s on 32 vCPUs (Intel Xeon)."]}